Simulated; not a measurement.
{"property": "adsorption energy", "adsorbate": "MeSH", "adsorbate_name": "methanethiol", "adsorbate_formula": "CH4S", "surface": "Ru(0001), with a quarter layer of O in hcp hollows (2×2)", "series": ["Adsorption of H2S and the thiols, RSH, on Ru(0001), with a quarter layer of O in hcp hollows (2×2), changing the group R", "Adsorption of MeSH on metals with adsorbed O, changing the metal, with its usual cover of O", "Adsorption of MeSH on the metals, nitrides and oxides that meet in selective deposition, changing the surface", "Adsorption of MeSH on Ru(0001), changing how the surface is ended"], "definition": "The energy of the slab with one adsorbate, less those of the relaxed clean slab and the free adsorbate, so that a negative one means binding. It has no zero-point, thermal or spin–orbit term.", "method": "Plane-wave PAW DFT, with a dipole correction and Gaussian smearing of 0.2 eV, extrapolated to none. r²SCAN+rVV10 relaxed the slabs at a cutoff of 570 eV with a shifted 2×2 mesh, and their energies are single points with a shifted 3×3 mesh. rev-vdW-DF2, vdW-DF2 and RPBE each relaxed the lowest structure and its references again, with no search of its own (so a looser form may be lower in it) and with the slab scaled to its own lattice, at 510 eV (570 for vdW-DF2). The free adsorbate is in a box, at Γ with 0.01 eV of smearing. The DFT code's cutoffs are the middle of a smooth edge, and its single points have its search for lower electronic states. The slab's runs have no spin.", "slab": "The slab was cut from the bulk crystal, with 4 atomic layers. The lowest 2 are held at the bulk's places. Its cell has 64 Ru and 4 O, and one adsorbate on one side, which is 0.99 per nm².", "search": "The learned potential PET-MAD with D3 and another learned potential proposed poses from 208 starts and 48 further moves. DFT took a few steps in 10 trials, and went on to relax 5. The search was for the whole molecule, and didn't look for its reactions, whose products may lie much lower. Starts were put in contact, so a barrier may lie between the gas and a structure here.", "known_errors": "This sort of face wasn't checked against measurements. On others r²SCAN+rVV10 mostly bound small adsorbates too strongly, with mean errors of 23% for atoms, radicals and CO on bare metals, 31% for other molecules there and 41% on bare conducting compounds. Against the RPA on its own structures, on Cu, Ru, Mo and TiN, r²SCAN+rVV10 bound molecules more strongly by 0.42 eV on average (44%, in 38 cases), and atoms and radicals by 0.45 eV (12%, in 17). rev-vdW-DF2 did so by 21% and 13%. In 70 random cases, two searches that were at least as thorough as this one differed by over 0.05 eV in five (by up to 1.2 eV, or about 50%), and in a sixth only one of them found a minimum with the molecule whole. So a lower structure is missed in a few per cent or more. In 25 cases, 1.3 to 2 times the area moved the energy by 0.02 eV on average (1%), and 0.19 at most. On ten metallic faces two more held layers moved CO's and O's energies by 0.06 eV on average (2%), and by 0.13 at most.", "adsorption_energy_eV": {"r²SCAN+rVV10": -1.65, "rev-vdW-DF2": -1.5, "vdW-DF2": -1.08, "RPBE": -0.68}, "agreement": "The 4 functionals agree on the sign. They span 0.97 eV, or 59% of r²SCAN+rVV10's value.", "log10_of_the_desorption_rate_per_s": {"about": "Only an estimate, which takes the binding energy for the barrier. Its prefactor of 1e15 per second is assumed, and could be off by two or three powers of ten. Each 0.1 eV of error in the energy is about another, and r²SCAN+rVV10 mostly binds too strongly, so the true rate is probably higher, and may lie outside the range. A reaction may come first.", "150 °C": {"r²SCAN+rVV10": -5, "range_over_the_functionals": [-5, 7]}, "300 °C": {"r²SCAN+rVV10": 0, "range_over_the_functionals": [0, 9]}}, "in_r²SCAN+rVV10": {"geometry": {"about": "A bond here is a distance within 0.4 Å of the sum of two covalent radii, or 0.3 Å with H.", "binding": "Its S is bonded to 1 Ru of the surface. It donates 1 hydrogen bond.", "bonds_to_the_surface": {"adsorbate S (which had bonds to 1 C and 1 H) to surface Ru": {"ang": [2.39], "bond_index_ICOBI": [0.45]}}, "hydrogen_bonds_ang": [{"adsorbate S–H···O": 2.23}], "height_of_its_lowest_S_over_the_outermost_O_ang": 1.22, "its_most_changed_bonds_free_and_adsorbed_ang": {"S–H": [[1.342, 1.352]], "S–C": [[1.813, 1.819]], "C–H": [[1.087, 1.088], [1.088, 1.087], [1.088, 1.089]]}, "angles_free_and_adsorbed_deg": {"at its bonded S": [[97.0], [95.7]]}, "largest_move_in_the_slab_but_for_H_ang": {"Ru": 0.07}, "shortest_distance_to_its_periodic_images_ang": 7.59}, "parts_of_the_energy_eV": {"straining_the_slab": 0.05, "straining_the_adsorbate": 0.02, "joining_the_two_in_those_shapes": -1.72}, "rVV10's_term_within_the_whole_eV": -0.35, "bader_charges_e": {"net_on_the_adsorbate's_atoms": 0.15, "at_its_closest_bonds_before_and_after": {"adsorbate S (which had bonds to 1 C and 1 H)": [0.02, 0.04], "surface Ru": [-0.01, 0.05]}}, "dipole_of_the_free_adsorbate_debye": 1.59, "work_function_clean_and_covered_eV": [5.29, 4.45], "d_band_centre_of_the_clean_site_from_the_fermi_level_eV": {"Ru": -1.64}, "vibrations": {"about": "Harmonic and unscaled. The slab is fixed but for atoms bonded to the adsorbate (unless 6.5 or more times as heavy as their partner), so some modes are partly the slab's. The zero-point change is with all of it fixed. The adsorbed list has only modes with over 12% of their kinetic energy on the adsorbate. Modes against the surface are rough, and those under 100 cm⁻¹ aren't listed.", "free_per_cm": [3139, 3135, 3045, 2685, 1483, 1469, 1348, 1098, 976, 801, 710, 241], "adsorbed_per_cm": [3162, 3138, 3038, 2573, 1453, 1444, 1329, 1080, 960, 825, 679, 580, 268, 222, 216, 200, 187, 153, 106], "change_of_zero_point_energy_on_adsorption_eV": 0.06}, "other_relaxed_structures": [{"binding": "Its S is bonded to 1 Ru of the surface.", "closest_bonds": ["adsorbate S (which had bonds to 1 C and 1 H) to surface Ru, 2.40 Å"], "energy_from_the_same_zero_eV": -1.63}, {"binding": "Its S is bonded to 2 Ru of the surface. Within the slab 1 Ru–O bond opened and 1 Ru–O bond formed.", "closest_bonds": ["adsorbate S (which had bonds to 1 C and 1 H) to surface Ru (which had 1 O among its neighbours), 2.33 Å", "adsorbate S (which had bonds to 1 C and 1 H) to surface Ru, 2.35 Å"], "energy_from_the_same_zero_eV": -1.33}], "structure": {"about": "In Å, from the slab's nearest atom, with z along the outward normal.", "cell_ang": [[10.788, 0.0, 0.0], [-5.394, 9.343, 0.0], [0.0, 0.0, 28.0]], "adsorbate": ["C 3.56 0.67 2.20", "S 2.48 1.74 1.20", "H 3.51 -0.36 1.85", "H 4.57 1.04 2.09", "H 3.23 0.76 3.24", "H 1.34 1.05 1.44"], "nearest_atoms_of_the_slab": ["O 0.00 0.00 0.00", "Ru 2.69 1.55 -1.17", "O 5.42 -0.01 -0.02", "Ru -0.02 1.65 -1.16", "Ru 3.98 -0.83 -1.15", "O 2.71 4.69 -0.02", "Ru 1.43 -0.83 -1.15", "Ru 1.27 3.87 -1.15", "Ru 5.40 1.65 -1.15", "Ru 4.14 3.86 -1.14"]}}, "as_the_other_functionals_relaxed_it": {"rev-vdW-DF2": {"lattice_longer_by_percent": 0.5, "bond_from_its_S_to_Ru_ang": 2.4}, "vdW-DF2": {"lattice_longer_by_percent": 3.6, "binding": "Its S is bonded to 1 Ru of the surface.", "bond_from_its_S_to_Ru_ang": 2.54}, "RPBE": {"lattice_longer_by_percent": 1.4, "binding": "Its S is bonded to 1 Ru of the surface.", "bond_from_its_S_to_Ru_ang": 2.46}}, "orbital_levels_from_the_vacuum_eV": {"about": "An empty level within 1.2 eV of the vacuum is left out.", "r²SCAN+rVV10": {"free_adsorbate": {"highest_filled": -5.79}}}, "runs_below": "They are those on the slab with its adsorbate, and any that ran out of memory. The references' had like inputs, and are left out with their warnings. The first steps were stopped after six on purpose, which the DFT code can call a failure.", "run_times": ["relaxations with a learned potential, and not DFT (74 atoms): 11 s on one shared H100.", "search for poses with the learned potential PET-MAD-S 1.6.0 and D3 (74 atoms): 761 s on 16 vCPUs (AMD EPYC).", "r²SCAN+rVV10 first steps from several poses in the DFT code, 3 runs (74 atoms): 561 to 981 s each on 8 vCPUs (AMD EPYC).", "r²SCAN+rVV10 relaxation, 3 runs (74 atoms): 335 to 807 s each on 8 vCPUs (AMD EPYC).", "r²SCAN+rVV10 forces at displaced structures, for vibrations, in the DFT code (74 atoms): 3,406 s on 8 vCPUs (AMD EPYC).", "r²SCAN+rVV10 single point, 3 runs (74 atoms): 514 to 783 s each on 8 vCPUs (AMD EPYC).", "rev-vdW-DF2 relaxation (74 atoms): 177 s on 8 vCPUs (AMD EPYC).", "rev-vdW-DF2 single point (74 atoms): 114 s on 8 vCPUs (AMD EPYC).", "vdW-DF2 relaxation (74 atoms): 601 s on 8 vCPUs (AMD EPYC).", "vdW-DF2 single point (74 atoms): 162 s on 8 vCPUs (AMD EPYC).", "RPBE relaxation (74 atoms): 272 s on 8 vCPUs (AMD EPYC).", "RPBE single point (74 atoms): 174 s on 8 vCPUs (AMD EPYC)."]}